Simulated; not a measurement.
{"formula": "Li2TaNbO6", "space_group": "R3", "property": "point defect", "of": {"defect": "F on O's site", "site": ["O", "9b", 0.0456, 0.3437, 0.7814]}, "method": {"name": "HSE06 supercell at one k-point, with the atoms relaxed from where r²SCAN left them after a search in PBEsol, and corrected for its size, with r²SCAN's changes of energy in a larger supercell of 190 atoms", "program": "VASP 6.6.1, with our DFT code for the band gap and the permittivities, and pydefect 0.10.1 for the correction", "known_error": "Twenty donors' levels were 0.13 eV from measured ones on average, but the eight deeper than 0.1 eV were 0.3 off and the worst 1.2; those tests had no larger supercell and no relaxation in the hybrid."}, "notes": ["Only the nearest neighbours are listed, so longer bonds may be left out. An element's sites are numbered in the order in which the structure lists them.", "In such a compound of Nb and Ta, HSE06's gap may be too wide as well as too narrow, and the levels' depths err with it.", "The remaining notes are on the crystal's structure and ground state.", "In a wide-gap oxide of Ti, V, Nb, Ta, Mo or W, the gap in r²SCAN is typically 0 to 15% below the measured edge of absorption, by our tests."], "caution": "Some of these results are doubtful; see the notes after them.", "structure": {"cell": {"a": 5.136, "c": 13.84}, "sites": [["Li", "3a", 0, 0, 0], ["Li", "3a", 0, 0, 0.4965], ["Ta", "3a", 0, 0, 0.7152], ["Nb", "3a", 0, 0, 0.2159], ["O", "9b", 0.0456, 0.3437, 0.7814], ["O", "9b", 0.0466, 0.7029, 0.2817]], "relaxed_in": "r²SCAN", "starting_structure": "an ordered model of a disordered alloy, made by putting other elements into a structure from the Materials Project or the Crystallography Open Database and relaxing it with the learned potential PET-OMat"}, "values": {"host_band_gap_eV": 5.15, "stable_charges": [1, 0], "further_charges_may_be_stable": true, "transition_levels": [{"charges": "+1/0", "above_valence_band_eV": 4.44, "below_conduction_band_eV": 0.71}], "capture_of_a_carrier": {"charge_before": 0, "captures": "hole", "zero_phonon_line_eV": 4.44, "relaxation_energy_eV": 0.66, "mean_phonon_energy_meV": 96, "huang_rhys_factor": 6.8, "classical_barrier_to_nonradiative_capture_eV": 5.46, "emission_peak_if_radiative_eV": 3.78, "emission_width_at_300_K_eV": 0.6}}, "ground_state": {"method": "r²SCAN", "program": "our DFT code", "energy_above_hull_meV_per_atom": 2, "magnetic_order": "none"}, "notes_on_the_results": {"notes": ["Charges from +1 to −1 were calculated, in a supercell of 80 atoms whose images lie 10.3 Å apart. There, at one mean-value k-point, away from Γ, VASP relaxed 23 defect structures with PBEsol, and then, with r²SCAN, the best at each charge that the defect held. A relaxation stops, often at its first step in the second functional, once it is predicted to gain under 4 meV more in the first or 8 meV in the second, and that gain is counted. One that runs out of steps may have up to 50 meV left. The size correction (after Kumagai and Oba) uses a static permittivity of 29 to 41 by axis. Each of two sites of O had its own search through the charges. The numbers here are for the site O1, on which the defect costs least in r²SCAN, to within 0.05 eV, at a charge of 0.", "VASP then relaxed the perfect cell and two of the defect's structures in HSE06, on the same lattice. The perfect cell's atoms moved by up to 0.02 Å, which gained 0.12 eV, and the defect's structures were given the same moves beforehand. The valence-band top is the perfect cell's highest level, moved by r²SCAN's step from its k-point to the true top. The gap of 5.15 eV is HSE06's by our DFT code on r²SCAN's structure, plus the 0.05 eV by which relaxing widened it at the cell's k-point. These values leave out spin–orbit coupling, which narrows the ground state's gap by 0.07 eV.", "With r²SCAN, VASP also relaxed the states that are stable or nearly so in a larger supercell, of 190 atoms whose images lie 13.7 Å apart, and corrected them likewise. That changed their energies by −0.02 eV at +1 and +0.05 eV at 0. HSE06 wasn't run in that cell, and its energies at those charges are given the same changes.", "As the Fermi level rises through the gap, the defect's charge goes from +1 to 0. (+1/0) lies 4.44 eV above the valence-band top and 0.71 eV below the conduction-band bottom. No negative state was found to be stable in the gap (but no starting structure put a second electron into the first one's distortion).", "Counting from the valence-band top, the study from r²SCAN's energies, in HSE06's gap of 5.10 eV on r²SCAN's structure, has (+1/0) at 4.32 eV. That study's energy at a charge of 0 isn't plain r²SCAN's, whose self-interaction tends to spread a carrier. The trapped electron's energy is taken from its orbital, as calculated in the same structure without that carrier.", "At a charge of +1, it has 2 Li at 2.07 to 2.36 Å, 1 Ta at 2.10 Å and 1 Nb at 2.28 Å, where O had 1 Ta at 1.89 Å, 2 Li at 2.05 to 2.25 Å and 1 Nb at 2.10 Å. At a charge of 0, with one unpaired electron and 75% of the atoms' spin on one Nb, it has 2 Li at 2.03 to 2.35 Å, 1 Ta at 2.13 Å and 1 Nb at 2.26 Å, where O had 1 Ta at 1.89 Å, 2 Li at 2.05 to 2.25 Å and 1 Nb at 2.10 Å.", "The defect's own relaxation in HSE06 gained 0.01 eV at +1 and 0.01 eV at 0. With self-interaction taken out, the study in r²SCAN traps an electron 0.78 eV from the conduction-band bottom, at a charge of 0. Methods can differ by half an eV or more on such a carrier, even on one structure.", "At a charge of 0 the defect can capture a hole from the valence-band top, which frees 4.44 eV. The atoms then move, by 1.4 amu^½ Å in mass-weighted distance, and give 0.66 eV to phonons, so the emission peaks at 3.78 eV. Of that relaxation, 0.16 eV is the correction for the cell's size, mostly for the ions' polarisation beyond it. The motion and its forces are only those within the cell. By the forces that set off that motion, the phonons' mean energy is 96 meV, and so the Huang–Rhys factor is 6.8. That makes the band 0.59 eV wide at half its height in the cold, and 0.60 eV at 300 K. The two states' parabolas cross 5.5 eV up, which is the classical barrier to capture without light. Any error in HSE06's gap passes into these energies. Stiff modes rule the phonons' mean energy, so the Huang–Rhys factor is a lower bound. In our one test, HSE06 put the emission of C in GaN 0.6 eV too low.", "At a charge of −1 the extra electrons spread widely from each of the search's usual starting structures that settled in PBEsol, whose conduction band lies too low. So four distorted starting structures were relaxed again at a k-point where that band lies 0.23 eV higher. None gave a settled structure with those electrons localised in the gap. A DX centre isn't ruled out.", "The levels on the other site are only for information, and are from r²SCAN's energies in the first supercell, counted from HSE06's valence-band top. On O2 it costs 0.02 eV more in mid-gap, and has (+1/0) at 4.22 eV."]}, "run_times": {"this_property": ["Our DFT code, r²SCAN single point (10 atoms, 98 k-points): 5 s on 4 vCPUs (AMD EPYC).", "Our DFT code, HSE06 single point with band energies (10 atoms, 4×4×4 k-mesh, bands at 6 k-points): 18 s on 16 vCPUs (AMD EPYC).", "Our DFT code, r²SCAN single point with band energies (10 atoms, 6×6×6 k-mesh, bands at 4 k-points): 12 s on 4 vCPUs (Intel Xeon Platinum 8488C).", "Our DFT code, r²SCAN DFPT Γ-point phonons, permittivity and Born charges with their ground state (10 atoms, 98 k-points, further k-points of its own for the field's response): 14 s on 16 vCPUs (AMD EPYC).", "pydefect, finite-size charge corrections, 34 runs: 2 to 3 s each on 4 vCPUs (AMD EPYC), summing to 75 s.", "Its runs, timed or not, include those on the perfect crystal, and the semilocal search for the defect's structures."]}}